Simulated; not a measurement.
{"formula": "NaLi2YSb2", "space_group": "P-3m1", "property": "spin–orbit splittings at the band edges", "method": {"name": "r²SCAN with spin–orbit coupling", "program": "dft", "known_error": "In our tests on 11 semiconductors with no atom heavier than tellurium, r²SCAN's split-off energies were typically 5% under the measured ones (in Carrier and Wei, arXiv:cond-mat/0403409), while its gaps are usually too narrow, and its spin splittings have had only one test against measurement (Sakano et al., arXiv:1205.3005)."}, "notes": ["The bands, and so the gap, were made self-consistent with spin–orbit coupling, with no atom moved.", "The crystal has an inversion, which with time reversal keeps every level twofold, so no band's spins are split.", "The remaining notes are on the crystal's structure and ground state.", "With spin–orbit coupling a gap in r²SCAN is usually too narrow, so it needn't be nearer the real one than the gap without."], "caution": "Some of these results are doubtful; see the notes after them.", "values": {"r²SCAN_gap_without_the_coupling_eV": 0.22, "r²SCAN_gap_with_the_coupling_eV": 0.09, "valence_top_at": "Γ", "conduction_bottom_at": "L", "valence_spin_splitting_meV": 0, "valence_spin_splitting_coefficient_α_eV_Å": 0, "conduction_spin_splitting_meV": 0, "conduction_spin_splitting_coefficient_α_eV_Å": 0}, "structure": {"cell": {"a": 4.619, "c": 7.405}, "sites": [["Na", "1a", 0, 0, 0], ["Li", "2d", "1/3", "2/3", 0.1652], ["Y", "1b", 0, 0, 0.5], ["Sb", "2d", "1/3", "2/3", 0.7397]], "relaxed_in": "r²SCAN", "starting_structure": "a calculated one, made by putting other elements into a structure from the Materials Project or the Crystallography Open Database and relaxing it with the learned potential PET-OMat"}, "ground_state": {"method": "r²SCAN", "program": "dft", "energy_above_hull_meV_per_atom": 0, "magnetic_order": "none"}, "notes_on_the_results": {"notes": ["Without the coupling, the valence edge at Γ has three levels within 418 meV. With it, the second pair of levels there lies 324 meV lower than the first, and the third 918 meV lower. The closest fit to one threefold level has a split-off energy of 689 meV. That doesn't count as a value, since levels so far apart may be unrelated, and fit by chance.", "Without the coupling, the conduction edge isn't a threefold level that lies clear of the other bands, so it gets no split-off energy.", "The remaining notes are on the crystal's structure and ground state.", "In r²SCAN, a gap as narrow as this crystal's is often half the real one, or less."]}, "run_times": {"this_property": ["r²SCAN+SOC single point with band energies (6 atoms, 144 k-points, with a search for the band edges over many further k-points): 7 s on 16 vCPUs (Intel Xeon)."]}}